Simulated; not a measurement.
{"material": "amorphous Y₀.₈B₀.₂O₁.₅ on 4H-SiC", "family": "amorphous insulators on GaN and silicon carbide", "design": {"channel": "4H-SiC", "host": "Y", "guest": "B", "share": 0.2, "nitrogen": 0}, "what": "one cell of amorphous Y₀.₈B₀.₂O₁.₅", "formula": "Y32B8O60", "method": "Quenched from the melt with the learned potential PET-MAD, which also gave the vibrations, and relaxed with its cell in r²SCAN (our DFT code). The gap with vibrations is from one snapshot, so its difference from the gap at rest is noisy. A gap is at Γ. It passes over one filled level for every 20 anions, and up to as many empty ones that are spread over fewer than ten atoms. The optical permittivity is from r²SCAN in VASP.", "check_against_measurements": {"summary": "Barriers for holes were compared with 18 photoemission values from three groups, mostly of simple oxides on GaN. A change of insulator within one group's values was 0.63 eV off, against 1.03 eV for predicting no change, but among the metal oxides alone it was hardly better than predicting no change. Barriers for electrons failed the same check (1.6 eV off, no better than no change), and oxynitrides, the interface's own dipole and the other properties are unchecked.", "properties": {"barrier for holes": {"bar": "missed, with an error in a change of 0.63 eV, where 0.5 was allowed and predicting no change gives 1.03", "least_change_taken_as_resolved": "0.65 eV"}}, "failed": {"barrier for electrons": "an error in a change of 1.63 eV, against a bar of 0.50 and 1.60 for predicting no change"}}, "known_limit": "Against 12 measured cases on GaN and SiC, ten of this method's conduction edges were within about 0.8 eV, as often high as low. MgO's was about 3 eV too low, and that of an oxide of Al and Ti 1.5 eV too high. So a change in the barrier for electrons between insulators was no better than predicting none.", "caveats": ["By our own rule, a cell is partly crystallised if its cations' strongest Bragg peak is over half a perfect crystal's. Glassy ones have 0.15 to 0.4 of it, and some lie between.", "The hybrid's gaps of these glasses can miss those of real films by about 2 eV either way. Silica's is 9.9 eV against a measured 8.9 (Afanas'ev and Stesmans, 2000), and MgO's barriers on GaN are 2.3 eV for holes and 0.1 for electrons, against a measured 1.2 and 2.8 (Supardan and colleagues, 2019)."], "quench_ps": 13.8, "partly_crystallised": false, "density_g_cm3": 4.657, "optical_permittivity_zz": 3.557, "gap_ev": {"r2scan": 4.578, "hse06": 5.575, "dielectric_dependent_pbe0": 6.593, "dielectric_dependent_pbe0_with_vibrations": 6.396}, "cations": {"B": {"anions_around": 3.25, "median_bond_angstrom": 1.386}, "Y": {"anions_around": 6.469, "median_bond_angstrom": 2.31}}, "largest_force_left_ev_angstrom": 0.054, "structure_from_learned_potential": {"lattice_angstrom": [[11.159, 0.0, 0.0], [0.0, 11.159, 0.0], [0.0, 0.0, 11.159]], "sites_fractional": [["O", 0.099, 0.4175, 0.7669], ["Y", 0.1437, 0.9558, 0.7038], ["Y", 0.5865, 0.5365, 0.0234], ["Y", 0.982, 0.2519, 0.7173], ["O", 0.4501, 0.1184, 0.5569], ["O", 0.5325, 0.9365, 0.7437], ["O", 0.3008, 0.1073, 0.0292], ["Y", 0.1175, 0.1753, 0.4436], ["B", 0.1169, 0.6447, 0.1827], ["Y", 0.7047, 0.0301, 0.1517], ["O", 0.3333, 0.8659, 0.0723], ["O", 0.9294, 0.5852, 0.8926], ["Y", 0.1747, 0.4721, 0.9359], ["Y", 0.4882, 0.792, 0.1693], ["O", 0.6473, 0.8677, 0.2507], ["O", 0.8133, 0.1698, 0.8109], ["O", 0.1835, 0.5532, 0.4584], ["O", 0.696, 0.0596, 0.5339], ["Y", 0.7463, 0.7281, 0.3413], ["O", 0.3988, 0.8824, 0.3331], ["Y", 0.8332, 0.9309, 0.5827], ["B", 0.6623, 0.6908, 0.5748], ["O", 0.0537, 0.3267, 0.5487], ["O", 0.1308, 0.0747, 0.2727], ["O", 0.0202, 0.8194, 0.6048], ["Y", 0.1655, 0.8105, 0.9778], ["O", 0.0758, 0.5463, 0.246], ["Y", 0.4586, 0.3638, 0.7603], ["O", 0.6613, 0.6662, 0.6942], ["Y", 0.6929, 0.4288, 0.3026], ["O", 0.5855, 0.6056, 0.2232], ["O", 0.922, 0.5638, 0.5958], ["Y", 0.9032, 0.5589, 0.1119], ["O", 0.507, 0.6765, 0.9108], ["O", 0.0295, 0.843, 0.8352], ["O", 0.988, 0.278, 0.3127], ["O", 0.2754, 0.309, 0.4257], ["Y", 0.9755, 0.4741, 0.4283], ["O", 0.5638, 0.9199, 0.0195], ["O", 0.1509, 0.7508, 0.2287], ["O", 0.6686, 0.8074, 0.5271], ["Y", 0.222, 0.4227, 0.6018], ["Y", 0.9254, 0.0038, 0.907], ["O", 0.8539, 0.0305, 0.2833], ["Y", 0.0061, 0.9098, 0.2471], ["O", 0.796, 0.8929, 0.0205], ["B", 0.4745, 0.535, 0.2538], ["O", 0.1094, 0.629, 0.06], ["O", 0.7388, 0.6876, 0.0238], ["B", 0.0232, 0.8258, 0.4819], ["O", 0.879, 0.1436, 0.0582], ["O", 0.6209, 0.1824, 0.0377], ["Y", 0.0485, 0.2004, 0.1453], ["O", 0.7855, 0.933, 0.7656], ["O", 0.2804, 0.8819, 0.8198], ["O", 0.1214, 0.8679, 0.4264], ["O", 0.6698, 0.6015, 0.4899], ["O", 0.501, 0.1741, 0.8594], ["O", 0.0598, 0.9556, 0.0644], ["Y", 0.6544, 0.8184, 0.8641], ["O", 0.85, 0.4061, 0.8022], ["O", 0.5943, 0.3551, 0.9209], ["O", 0.3679, 0.7846, 0.5761], ["O", 0.4065, 0.1711, 0.2442], ["O", 0.4935, 0.4428, 0.3472], ["Y", 0.3016, 0.0125, 0.2041], ["Y", 0.4978, 0.92, 0.5346], ["Y", 0.2754, 0.7356, 0.4087], ["Y", 0.371, 0.2785, 0.0735], ["O", 0.1989, 0.6455, 0.829], ["B", 0.3382, 0.1501, 0.6021], ["Y", 0.4787, 0.2483, 0.3977], ["O", 0.3245, 0.253, 0.6661], ["B", 0.9245, 0.4644, 0.8805], ["O", 0.3768, 0.6181, 0.2813], ["Y", 0.6488, 0.1193, 0.7126], ["O", 0.6594, 0.2304, 0.3098], ["O", 0.9156, 0.8116, 0.4218], ["B", 0.571, 0.2331, 0.9405], ["Y", 0.0204, 0.6621, 0.7368], ["O", 0.0646, 0.1003, 0.8009], ["Y", 0.4114, 0.9886, 0.918], ["O", 0.9577, 0.0925, 0.5496], ["O", 0.8408, 0.5574, 0.3], ["O", 0.1947, 0.3438, 0.1259], ["O", 0.9701, 0.3975, 0.9806], ["O", 0.243, 0.077, 0.5756], ["O", 0.3461, 0.3948, 0.9175], ["Y", 0.7458, 0.4708, 0.6293], ["O", 0.4406, 0.466, 0.1439], ["O", 0.8004, 0.3736, 0.4668], ["O", 0.6219, 0.3152, 0.66], ["Y", 0.2554, 0.4492, 0.2925], ["Y", 0.3761, 0.6954, 0.7562], ["B", 0.8027, 0.7823, 0.0713], ["O", 0.3807, 0.5168, 0.6758], ["Y", 0.7924, 0.2885, 0.9715], ["O", 0.7475, 0.4368, 0.1031], ["O", 0.8784, 0.7594, 0.1666], ["Y", 0.8189, 0.1769, 0.4116]]}, "structure_after_r2scan": {"lattice_angstrom": [[11.406, -0.14, 0.01], [-0.14, 10.919, 0.017], [0.01, 0.017, 11.143]], "sites_fractional": [["O", 0.0523, 0.402, 0.8022], ["Y", 0.1665, 0.9668, 0.7125], ["Y", 0.584, 0.5372, 0.0366], ["Y", 0.9633, 0.2331, 0.7011], ["O", 0.4537, 0.1063, 0.5471], ["O", 0.5673, 0.9372, 0.7731], ["O", 0.3136, 0.1027, 0.0169], ["Y", 0.111, 0.1763, 0.4374], ["B", 0.1085, 0.6498, 0.1864], ["Y", 0.7059, 0.0206, 0.1424], ["O", 0.3413, 0.8617, 0.0758], ["O", 0.9319, 0.5624, 0.8908], ["Y", 0.1647, 0.4808, 0.9391], ["Y", 0.4836, 0.7943, 0.188], ["O", 0.6311, 0.8783, 0.2945], ["O", 0.8095, 0.0966, 0.7569], ["O", 0.183, 0.5612, 0.4534], ["O", 0.6911, 0.0487, 0.5264], ["Y", 0.7587, 0.7382, 0.3544], ["O", 0.3875, 0.898, 0.3279], ["Y", 0.8337, 0.9402, 0.6113], ["B", 0.6635, 0.6792, 0.5773], ["O", 0.0621, 0.3316, 0.556], ["O", 0.122, 0.0927, 0.2583], ["O", 0.0346, 0.844, 0.6077], ["Y", 0.1821, 0.8094, 0.9761], ["O", 0.0679, 0.5457, 0.2456], ["Y", 0.4605, 0.3849, 0.7624], ["O", 0.6535, 0.6438, 0.694], ["Y", 0.6896, 0.439, 0.3251], ["O", 0.5826, 0.61, 0.2277], ["O", 0.9235, 0.5717, 0.6008], ["Y", 0.899, 0.5523, 0.1106], ["O", 0.5124, 0.6582, 0.8989], ["O", 0.0601, 0.857, 0.8389], ["O", 0.9795, 0.2881, 0.317], ["O", 0.2666, 0.3176, 0.4137], ["Y", 0.9759, 0.4772, 0.433], ["O", 0.575, 0.8981, 0.0436], ["O", 0.1481, 0.7543, 0.2373], ["O", 0.678, 0.8003, 0.5399], ["Y", 0.2307, 0.4257, 0.5859], ["Y", 0.9386, 0.9908, 0.9081], ["O", 0.8526, 0.0349, 0.2694], ["Y", 0.0052, 0.9179, 0.2448], ["O", 0.7982, 0.8881, 0.0152], ["B", 0.4714, 0.5408, 0.2612], ["O", 0.1011, 0.6379, 0.0628], ["O", 0.7451, 0.6767, 0.0267], ["B", 0.0266, 0.8548, 0.4859], ["O", 0.8716, 0.1381, 0.0427], ["O", 0.6217, 0.1585, 0.0149], ["Y", 0.0292, 0.2248, 0.1419], ["O", 0.8377, 0.8254, 0.7711], ["O", 0.304, 0.8872, 0.821], ["O", 0.1206, 0.8953, 0.4212], ["O", 0.6758, 0.5927, 0.4877], ["O", 0.4907, 0.1789, 0.8495], ["O", 0.0681, 0.9492, 0.0634], ["Y", 0.6655, 0.7945, 0.86], ["O", 0.8456, 0.373, 0.8098], ["O", 0.5762, 0.3541, 0.9404], ["O", 0.3864, 0.7967, 0.5651], ["O", 0.3948, 0.1792, 0.2334], ["O", 0.4909, 0.4482, 0.3519], ["Y", 0.2863, 0.0183, 0.1914], ["Y", 0.5229, 0.9191, 0.4777], ["Y", 0.2693, 0.7497, 0.4145], ["Y", 0.3603, 0.2861, 0.0606], ["O", 0.1981, 0.6485, 0.8274], ["B", 0.3485, 0.1536, 0.5907], ["Y", 0.4656, 0.2519, 0.3879], ["O", 0.3536, 0.2677, 0.6404], ["B", 0.9476, 0.4361, 0.8657], ["O", 0.3793, 0.6288, 0.2922], ["Y", 0.625, 0.1224, 0.6956], ["O", 0.6487, 0.2371, 0.3193], ["O", 0.9179, 0.8338, 0.4328], ["B", 0.5618, 0.2269, 0.9354], ["Y", 0.9892, 0.6906, 0.7481], ["O", 0.0627, 0.1042, 0.795], ["Y", 0.4387, 0.9809, 0.9292], ["O", 0.9509, 0.0999, 0.537], ["O", 0.8419, 0.5619, 0.3067], ["O", 0.1912, 0.3517, 0.1196], ["O", 0.9623, 0.3817, 0.0061], ["O", 0.2442, 0.0934, 0.5721], ["O", 0.3268, 0.3968, 0.9027], ["Y", 0.7561, 0.468, 0.642], ["O", 0.4281, 0.4739, 0.1496], ["O", 0.8055, 0.3674, 0.4803], ["O", 0.6225, 0.3232, 0.6759], ["Y", 0.2504, 0.4608, 0.2829], ["Y", 0.3789, 0.7043, 0.7489], ["B", 0.8037, 0.7781, 0.0719], ["O", 0.3757, 0.5267, 0.6667], ["Y", 0.7812, 0.2933, 0.9821], ["O", 0.739, 0.4308, 0.1166], ["O", 0.8706, 0.7652, 0.1733], ["Y", 0.8102, 0.1719, 0.4065]]}, "run_times": ["r²SCAN and HSE06 on the channel's crystal in our DFT code (8 atoms): 8 s on 16 vCPUs (Intel Xeon).", "melt, quench and vibrations of the glass with PET-MAD, 6 runs (100 atoms): 907 to 968 s each on 4 vCPUs (Intel Xeon).", "r²SCAN relaxation of the glass in our DFT code, 6 runs (100 atoms): 92 to 464 s each on 16 vCPUs (AMD EPYC, Intel Xeon).", "levels of the glass in our DFT code, once with HSE06 and twice with dielectric-dependent PBE0, 6 runs (100 atoms): 196 to 310 s each on 16 vCPUs (AMD EPYC, Intel Xeon).", "melt and quench of the insulator on the channel with PET-MAD, 10 runs (280 atoms): 703 to 1,833 s each on 16 vCPUs (AMD EPYC).", "r²SCAN relaxation of the stack in our DFT code, 10 runs (376 atoms): 178 to 495 s each on 16 vCPUs (AMD EPYC, Intel Xeon)."]}